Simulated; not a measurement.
{"formula": "LaZn9Ga3", "space_group": "C2/m", "property": "Bader charges", "method": {"name": "r²SCAN, with Bader's analysis of the density", "program": "our DFT code", "known_error": "In our tests on over 100 crystals, our DFT code's and VASP's mean charges of an element differed by 0.01 e in the median, and by about 0.3 e at most, in perchlorates, where our DFT code's match a calculation with all the electrons."}, "notes": ["Sites are numbered by element in the order of the structure's list, and are given only where an element's atoms differ by 0.05 e or more.", "A Bader charge is not an oxidation state: in a salt it's usually smaller, and in an alloy it also counts how the atoms share the space.", "Our own script averages the atoms' charges, and gives any maximum of the density on a bond between two like atoms of a non-metal or metalloid to those atoms.", "Electrons between the atoms, as in an electride, count as an atom's unless the density has a maximum there."], "structure": {"cell": {"a": 5.5, "b": 12.439, "c": 6.763, "beta": 112.05}, "sites": [["La", "2a", 0, 0, 0], ["Zn", "2d", 0, 0.5, 0.5], ["Zn", "8j", 0.1102, 0.3902, 0.2222], ["Zn", "8j", 0.2138, 0.1786, 0.3634], ["Ga", "2c", 0, 0, 0.5], ["Ga", "4e", 0.25, 0.25, 0]], "relaxed_in": "r²SCAN", "starting_structure": "a calculated one from the Alexandria database"}, "values": {"mean_charges_e": {"La": 1.37, "Zn": -0.06, "Ga": -0.27}, "charges_of_unlike_sites_e": {"Zn1": -0.12, "Zn2": -0.08, "Zn3": -0.04}, "mean_basin_volumes_Å3": {"La": 22.3, "Zn": 15.5, "Ga": 17.4}}, "ground_state": {"method": "r²SCAN", "program": "our DFT code", "energy_above_hull_meV_per_atom": 85, "magnetic_order": "none"}, "run_times": {"this_property": ["Our DFT code, r²SCAN single point with Bader charges (13 atoms, 432 k-points): 26 s on 16 vCPUs (AMD EPYC)."]}}